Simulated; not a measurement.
{"formula": "Cs3NaCu2Cl6", "space_group": "P-3m1", "property": "spin–orbit splittings at the band edges", "method": {"name": "r²SCAN with spin–orbit coupling", "program": "dft", "known_error": "In our tests on 11 semiconductors with no atom heavier than tellurium, r²SCAN's split-off energies were typically 5% under the measured ones (in Carrier and Wei, arXiv:cond-mat/0403409), while its gaps are usually too narrow, and its spin splittings have had only one test against measurement (Sakano et al., arXiv:1205.3005)."}, "notes": ["The bands, and so the gap, were made self-consistent with spin–orbit coupling, with no atom moved.", "The crystal has an inversion, which with time reversal keeps every level twofold, so no band's spins are split.", "The remaining notes are on the crystal's structure and ground state.", "r²SCAN binds monovalent Cu in halides too weakly against divalent Cu and the metal, by 0.3 to 0.5 eV for each Cu atom in our tests against measurement. So it makes the real CuCl, CuBr and CuI unstable, and halides with less Cu too stable.", "r²SCAN+rVV10 puts Cu's and Ag's filled d levels too high, so such a compound's gap is typically 1 to 2 eV too narrow, and can close."], "values": {"r²SCAN_gap_without_the_coupling_eV": 2.45, "r²SCAN_gap_with_the_coupling_eV": 2.38, "valence_top_at": "A", "conduction_bottom_at": "Γ", "valence_spin_splitting_meV": 0, "valence_spin_splitting_coefficient_α_eV_Å": 0, "conduction_spin_splitting_meV": 0, "conduction_spin_splitting_coefficient_α_eV_Å": 0}, "structure": {"cell": {"a": 7.473, "c": 8.772}, "sites": [["Cs", "1a", 0, 0, 0], ["Cs", "2d", "1/3", "2/3", 0.336], ["Na", "1b", 0, 0, 0.5], ["Cu", "2d", "1/3", "2/3", 0.7151], ["Cl", "6i", 0.1638, 0.8362, 0.6993]], "relaxed_in": "r²SCAN+rVV10", "starting_structure": "a calculated one from the Alexandria database"}, "ground_state": {"method": "r²SCAN+rVV10", "program": "dft", "energy_above_hull_meV_per_atom": 96, "magnetic_order": "none"}, "notes_on_the_results": {"notes": ["Without the coupling, neither edge is a threefold level that lies clear of the other bands, so no split-off energy is given."]}, "run_times": {"this_property": ["r²SCAN single point, 2 runs (12 atoms): 9 s (3×3×3 k-mesh) and 19 s (5×5×5 k-mesh) on 4 vCPUs (Intel Xeon).", "r²SCAN single point with band energies, 2 runs (12 atoms, 3×3×3 k-mesh): 12 s (bands at 6 k-points) and 23 s (bands at 25 k-points) on 4 vCPUs (Intel Xeon).", "r²SCAN+SOC single point with band energies (12 atoms, 3×3×3 k-mesh, with a search for the band edges over many further k-points): 11 s on 16 vCPUs (Intel Xeon).", "Together these used 7.1 vCPU-minutes."]}}